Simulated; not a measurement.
{"material": "HfN on BAs(110)", "family": "semiconductors under one contact", "design": {"semiconductor": "BAs", "face": "(110)", "contact": "HfN"}, "name": "HfN on BAs(110)", "semiconductor": "BAs", "semiconductor_face": "(110)", "contact": "HfN", "contact_structure": "rock salt", "contact_space_group": "Fm-3m", "spin": "none, so any magnetic order is left out", "terminating_element": null, "segregated_element": null, "method": "Periodic cells of alternating semiconductor and contact, each with two interfaces and its own orientation of the contact, which takes the strain. The learned potential PET-MAD chose each cell's endings and arrangement. Our DFT code then relaxed all but the semiconductor's middle in r²SCAN (PAW, 480 eV). A barrier joins r²SCAN's Fermi level to the bulk's HSE06 band edges through the electrostatic potential in that middle, with spin–orbit coupling in the valence edge. It and the interface energy are means of the cell's two interfaces. The interface energy is against the bulk semiconductor and the strained contact, whose strain energy is the learned potential's, at the chemical potentials given, which are in the middle of any range that is left free, and against the pure element for any added atoms. That with no reservoir has each cell at the potentials that favour it least, of those that the two crystals allow. A relaxation has settled once its forces are under 0.12 eV/Å and the next step promises under 0.03 eV, or once they are under 0.35 eV/Å and two steps have gained under 0.03 eV.", "check_against_measurements": {"summary": "The calculated electron barriers were compared with 84 published values, for cleanly laid metals and a few silicides on 16 semiconductors, and their difference between two semiconductors under one contact was 0.42 eV off (root mean square), or 0.38 eV without two partly finished cases. Diamond, SiC, GaN and ZnO were then set aside, as their barriers had been 0.6 to 1.2 eV off in separate checks of changing the contact, and on the other eleven it was 0.30 eV off, against 0.58 eV for predicting none, with barriers that were 0.16 eV too low on average, and nearly 0.4 eV on ZnS, ZnTe and CdTe. The difference between two contacts on one III–V crystal was worse than predicting none, and so was that between two nitrides or other such compounds on Si or Ge. On Ge, counting a later comparison, six of the seven contacts that were calculated under 0.35 eV measure 0.49 to 0.60. The ordered alloys, InAs, GaSb, AlSb, AlP, BP, BAs, BeTe, CdSe, the polar faces of CdS, compound contacts on any of these but Si and Ge, hole barriers, interface energies and the effect of changing the face are unchecked.", "properties": {"electron barrier": {"bar": "missed, with an error in a change of 0.42 eV, against a bar of 0.40 and 1.50 for predicting no change, once two partly finished cases are counted", "least_change_taken_as_resolved": "0.45 eV"}}, "failed": {"a barrier's change between two contacts on one III–V crystal": "an error in a change of 0.22 eV, against a bar of 0.40 and 0.17 for predicting no change", "a barrier's change between two nitrides or other such compounds on Si or Ge": "an error in a change of 0.36 eV, against a bar of 0.40 and 0.26 for predicting no change"}}, "notes": ["arsenic's chemical potential is against its layers as r²SCAN relaxed them, which lie much further apart than in grey arsenic", "every interface is clean and at 0 K; the search lets the outer 3 to 4 Å of each crystal mix, which for a reactive metal can take up most or all of the contact, as that may be only 11 Å thick", "the search is short and can miss the lowest arrangement, and the barriers have no image lowering or band bending", "the k-mesh is shifted to leave out the zone's centre, so states at a band's very edge aren't sampled; a negative barrier means that the Fermi level lies in the band, and its size is rough", "VASP supplied the band edges' small steps from the k-mesh to the true extrema, and the spin–orbit shift"], "caution": "Some of these results are doubtful; see the notes after them.", "electron_barrier_eV": 1.39, "hole_barrier_eV": 0.37, "hse06_band_gap_eV": 1.76, "interface_energy_J_per_m2": 1.58, "interface_energy_with_no_reservoir_J_per_m2": 2.06, "values_are": "means over the cells", "cells_without_a_result": 0, "barrier_standard_error_eV": 0.18, "barrier_standard_error_is": "from the difference between a cell's two interfaces", "chemical_potentials_against_the_elements_eV": {"B": -0.1, "As": -0.1, "Hf": -1.88, "N": -1.88}, "cells": [{"contact_face": "(110)", "contact_strains_percent": [5.8, 5.8], "area_angstrom2": 32.4, "formula": "As24B23Hf18N16", "electron_barrier_eV": 1.31, "hole_barrier_eV": 0.45, "interface_energy_J_per_m2": 1.32, "rough_electron_barriers_at_the_semiconductors_upper_and_lower_faces_from_the_field_in_its_middle_eV": [1.68, 0.94], "k_mesh": [6, 6, 1], "largest_force_eV_per_angstrom": 0.106, "relaxation_settled": true, "thickest_mixed_layer_angstrom": 0.0, "contact_atoms": 34, "contact_atoms_over_3.6_angstrom_from_the_semiconductors": 19, "structure_from_the_learned_potential": {"lattice_angstrom": [[3.384, 4.786, 0.0], [-3.384, 4.786, 0.0], [-1.71, -0.032, 33.834]], "species": ["Hf", "Hf", "N", "N", "N", "N", "Hf", "Hf", "Hf", "Hf", "N", "N", "B", "B", "As", "As", "As", "As", "B", "B", "B", "As", "B", "As", "B", "As", "B", "As", "B", "As", "B", "As", "B", "As", "B", "As", "B", "As", "B", "As", "B", "As", "B", "As", "B", "As", "B", "As", "As", "As", "B", "B", "B", "B", "As", "As", "As", "As", "B", "Hf", "Hf", "N", "N", "Hf", "Hf", "N", "N", "Hf", "Hf", "N", "N", "Hf", "Hf", "N", "N", "Hf", "Hf", "N", "N", "Hf", "Hf"], "cartesian_positions_angstrom": [[0.002, 6.68, -13.268], [0.002, 1.894, -13.268], [0.006, 4.292, -13.238], [0.006, 9.078, -13.238], [-1.688, 6.691, -11.721], [1.697, 6.691, -11.721], [-1.69, 4.273, -11.669], [1.694, 4.272, -11.669], [0.002, 6.725, -10.294], [0.001, 1.94, -10.294], [0.004, 8.97, -10.109], [0.004, 4.184, -10.109], [0.008, 9.472, -8.659], [0.008, 4.685, -8.659], [1.698, 5.984, -8.334], [-1.687, 5.984, -8.334], [0.004, 8.36, -6.815], [0.004, 3.574, -6.814], [1.696, 2.394, -6.704], [-1.688, 2.396, -6.705], [-3.384, 4.794, -5.103], [-1.692, 5.984, -5.046], [0.002, 4.794, -5.103], [1.693, 5.985, -5.047], [-1.692, 7.18, -3.384], [0.0, 8.376, -3.384], [-1.692, 2.393, -3.384], [0.0, 3.59, -3.384], [-3.384, 4.786, -1.692], [-1.692, 5.983, -1.692], [0.0, 4.786, -1.692], [1.692, 5.983, -1.692], [1.692, 2.393, 0.0], [0.0, 8.376, 0.0], [-1.692, 2.393, 0.0], [0.0, 3.59, 0.0], [-3.384, 4.786, 1.692], [-1.692, 5.983, 1.692], [0.0, 4.786, 1.692], [1.692, 5.983, 1.692], [-1.692, 7.18, 3.384], [0.0, 8.376, 3.384], [-1.692, 2.393, 3.384], [0.0, 3.59, 3.384], [-3.384, 4.786, 5.072], [-1.693, 5.986, 5.083], [-0.003, 4.785, 5.072], [1.691, 5.981, 5.082], [-0.007, 3.579, 6.75], [-0.001, 8.366, 6.751], [1.688, 2.408, 6.777], [-1.697, 2.398, 6.777], [-0.007, 4.834, 8.361], [-0.006, 0.048, 8.364], [-1.697, 6.034, 8.497], [1.687, 6.031, 8.504], [-0.048, 3.828, 10.194], [0.032, 8.619, 10.199], [1.683, 4.233, 11.185], [-1.703, 6.641, 11.252], [1.681, 6.671, 11.271], [-0.01, 1.851, 12.801], [-0.014, 6.637, 12.802], [0.027, 4.28, 12.889], [-0.054, 9.065, 12.89], [1.68, 4.253, 14.419], [-1.703, 4.257, 14.416], [-1.707, 6.612, 14.358], [1.678, 6.673, 14.364], [-0.01, 1.865, 15.927], [-0.012, 6.652, 15.927], [-0.014, 9.043, 15.96], [-0.015, 4.257, 15.961], [1.682, 4.255, 17.496], [-1.703, 4.255, 17.498], [-1.707, 6.65, 17.486], [1.677, 6.651, 17.486], [-0.012, 1.862, 19.015], [-0.012, 6.649, 19.015], [-0.014, 9.046, 19.046], [-0.015, 4.259, 19.046]]}, "structure_relaxed_in_r2scan": {"lattice_angstrom": [[3.384, 4.786, 0.0], [-3.384, 4.786, 0.0], [-1.703, -0.043, 33.827]], "species": ["Hf", "Hf", "N", "N", "N", "N", "Hf", "Hf", "Hf", "Hf", "N", "N", "B", "B", "As", "As", "As", "As", "B", "B", "B", "As", "B", "As", "B", "As", "B", "As", "B", "As", "B", "As", "B", "As", "B", "As", "B", "As", "B", "As", "B", "As", "B", "As", "B", "As", "B", "As", "As", "As", "B", "B", "B", "B", "As", "As", "As", "As", "B", "Hf", "Hf", "N", "N", "Hf", "Hf", "N", "N", "Hf", "Hf", "N", "N", "Hf", "Hf", "N", "N", "Hf", "Hf", "N", "N", "Hf", "Hf"], "cartesian_positions_angstrom": [[0.002, 6.71, -13.241], [0.002, 1.918, -13.244], [0.002, 4.324, -13.25], [0.002, 9.105, -13.26], [-1.691, 6.744, -11.726], [1.694, 6.744, -11.726], [-1.697, 4.303, -11.681], [1.7, 4.302, -11.681], [0.001, 6.734, -10.301], [0.002, 1.947, -10.302], [0.002, 8.984, -10.102], [0.002, 4.203, -10.115], [0.002, 9.474, -8.655], [0.001, 4.689, -8.664], [1.695, 5.967, -8.333], [-1.693, 5.968, -8.333], [0.001, 8.356, -6.807], [0.001, 3.571, -6.81], [1.693, 2.388, -6.696], [-1.691, 2.388, -6.696], [-3.384, 4.785, -5.098], [-1.692, 5.983, -5.047], [0.0, 4.785, -5.099], [1.693, 5.982, -5.047], [-1.692, 7.18, -3.384], [0.0, 8.376, -3.384], [-1.692, 2.393, -3.384], [0.0, 3.59, -3.384], [-3.384, 4.786, -1.692], [-1.692, 5.983, -1.692], [0.0, 4.786, -1.692], [1.692, 5.983, -1.692], [1.692, 2.393, 0.0], [0.0, 8.376, 0.0], [-1.692, 2.393, 0.0], [0.0, 3.59, 0.0], [-3.384, 4.786, 1.692], [-1.692, 5.983, 1.692], [0.0, 4.786, 1.692], [1.692, 5.983, 1.692], [-1.692, 7.18, 3.384], [0.0, 8.376, 3.384], [-1.692, 2.393, 3.384], [0.0, 3.59, 3.384], [-3.384, 4.784, 5.067], [-1.694, 5.985, 5.078], [-0.004, 4.785, 5.066], [1.691, 5.98, 5.078], [-0.006, 3.58, 6.74], [0.001, 8.366, 6.741], [1.69, 2.405, 6.76], [-1.694, 2.39, 6.769], [-0.011, 4.825, 8.359], [0.004, 0.039, 8.36], [-1.696, 6.012, 8.471], [1.688, 6.002, 8.498], [-0.059, 3.803, 10.174], [0.048, 8.59, 10.175], [1.686, 4.21, 11.179], [-1.698, 6.637, 11.23], [1.686, 6.677, 11.249], [-0.007, 1.865, 12.782], [-0.008, 6.651, 12.782], [-0.005, 4.289, 12.831], [-0.01, 9.075, 12.832], [1.684, 4.268, 14.399], [-1.7, 4.279, 14.415], [-1.7, 6.624, 14.318], [1.684, 6.7, 14.324], [-0.006, 1.895, 15.895], [-0.01, 6.681, 15.895], [0.002, 9.065, 15.92], [-0.019, 4.278, 15.92], [1.684, 4.256, 17.481], [-1.7, 4.258, 17.486], [-1.701, 6.649, 17.459], [1.683, 6.677, 17.459], [-0.004, 1.882, 18.997], [-0.013, 6.669, 18.997], [-0.001, 9.064, 19.037], [-0.016, 4.278, 19.037]]}}, {"contact_face": "(100)", "contact_strains_percent": [5.8, -0.3], "area_angstrom2": 64.8, "formula": "As44B44Hf36N36", "electron_barrier_eV": 1.47, "hole_barrier_eV": 0.29, "interface_energy_J_per_m2": 1.85, "k_mesh": [4, 4, 1], "largest_force_eV_per_angstrom": 0.084, "relaxation_settled": true, "thickest_mixed_layer_angstrom": 0.0, "contact_atoms": 72, "contact_atoms_over_3.6_angstrom_from_the_semiconductors": 48, "structure_from_the_learned_potential": {"lattice_angstrom": [[6.769, 0.0, 0.0], [0.0, 9.573, 0.0], [-1.706, -1.592, 33.163]], "species": ["N", "N", "N", "N", "N", "Hf", "Hf", "N", "Hf", "Hf", "Hf", "Hf", "N", "N", "N", "N", "N", "N", "Hf", "Hf", "Hf", "Hf", "Hf", "Hf", "B", "B", "B", "B", "As", "As", "As", "As", "As", "As", "B", "B", "As", "As", "B", "B", "B", "As", "B", "As", "B", "As", "B", "As", "B", "As", "B", "As", "B", "As", "B", "As", "B", "As", "B", "As", "B", "As", "B", "As", "B", "As", "B", "As", "B", "As", "B", "As", "B", "As", "B", "As", "B", "As", "B", "As", "B", "As", "B", "As", "B", "As", "B", "As", "B", "As", "B", "As", "B", "As", "B", "As", "B", "B", "As", "As", "B", "B", "As", "As", "As", "As", "As", "As", "B", "B", "B", "B", "Hf", "Hf", "Hf", "Hf", "Hf", "Hf", "N", "N", "N", "N", "N", "N", "Hf", "Hf", "Hf", "Hf", "N", "Hf", "Hf", "N", "N", "N", "N", "N", "N", "N", "N", "N", "N", "N", "Hf", "Hf", "Hf", "Hf", "Hf", "Hf", "N", "N", "N", "N", "N", "N", "Hf", "Hf", "Hf", "Hf", "Hf", "Hf"], "cartesian_positions_angstrom": [[6.773, 7.261, -13.158], [3.389, 7.261, -13.157], [6.775, 4.077, -13.187], [3.391, 4.077, -13.187], [3.389, 0.857, -13.083], [5.08, 5.708, -13.22], [1.695, 5.708, -13.22], [6.774, 0.858, -13.083], [5.079, 2.43, -13.19], [1.694, 2.43, -13.19], [1.692, 8.836, -13.151], [5.076, 8.836, -13.151], [5.082, 5.633, -11.152], [1.696, 5.633, -11.152], [5.082, 2.6, -11.055], [1.698, 2.6, -11.055], [5.08, 8.784, -11.042], [1.696, 8.784, -11.042], [3.393, 4.068, -10.918], [0.009, 4.071, -10.918], [6.765, 0.764, -10.642], [3.38, 0.763, -10.642], [6.766, 7.242, -10.491], [3.381, 7.24, -10.491], [3.387, 4.961, -8.596], [6.772, 4.961, -8.595], [6.771, 9.258, -8.458], [3.387, 9.259, -8.458], [5.079, 0.955, -8.42], [1.694, 0.955, -8.42], [1.694, 6.193, -8.373], [5.079, 6.193, -8.373], [3.387, 3.638, -6.943], [6.771, 3.637, -6.943], [1.694, 2.405, -6.886], [5.078, 2.404, -6.886], [6.771, 8.336, -6.667], [3.386, 8.336, -6.667], [1.695, 7.186, -6.618], [5.079, 7.186, -6.617], [0.001, 0.054, -5.063], [5.079, 5.937, -5.036], [0.002, 4.744, -5.109], [5.079, 1.255, -5.106], [3.386, 0.054, -5.063], [1.694, 5.937, -5.036], [3.386, 4.745, -5.109], [1.694, 1.254, -5.106], [1.692, 2.393, -3.384], [0.0, 8.376, -3.384], [1.692, 7.18, -3.384], [0.0, 3.59, -3.384], [5.077, 2.393, -3.384], [3.384, 8.376, -3.384], [5.077, 7.18, -3.384], [3.384, 3.59, -3.384], [3.384, 4.786, -1.692], [1.692, 1.197, -1.692], [3.384, 0.0, -1.692], [1.692, 5.983, -1.692], [0.0, 4.786, -1.692], [5.077, 1.197, -1.692], [0.0, 0.0, -1.692], [5.077, 5.983, -1.692], [5.077, 7.18, 0.0], [3.384, 3.59, 0.0], [5.077, 2.393, 0.0], [3.384, 8.376, 0.0], [1.692, 7.18, 0.0], [0.0, 3.59, 0.0], [1.692, 2.393, 0.0], [0.0, 8.376, 0.0], [0.0, 0.0, 1.692], [5.077, 5.983, 1.692], [0.0, 4.786, 1.692], [5.077, 1.197, 1.692], [3.384, 0.0, 1.692], [1.692, 5.983, 1.692], [3.384, 4.786, 1.692], [1.692, 1.197, 1.692], [1.692, 2.393, 3.384], [0.0, 8.376, 3.384], [1.692, 7.18, 3.384], [0.0, 3.59, 3.384], [5.077, 2.393, 3.384], [3.384, 8.376, 3.384], [5.077, 7.18, 3.384], [3.384, 3.59, 3.384], [3.382, 4.743, 5.109], [1.69, 1.255, 5.106], [3.382, 0.054, 5.063], [1.69, 5.934, 5.035], [-0.003, 4.743, 5.109], [5.075, 1.254, 5.106], [-0.002, 0.054, 5.063], [5.074, 5.935, 5.035], [5.073, 7.182, 6.616], [1.688, 7.182, 6.616], [6.765, 8.332, 6.663], [3.38, 8.332, 6.663], [1.687, 2.398, 6.892], [5.072, 2.398, 6.892], [3.38, 3.632, 6.942], [6.764, 3.634, 6.943], [5.071, 6.192, 8.371], [1.687, 6.192, 8.371], [5.069, 0.945, 8.422], [1.685, 0.945, 8.422], [6.762, 9.247, 8.46], [3.377, 9.247, 8.46], [3.38, 4.962, 8.593], [6.764, 4.963, 8.594], [3.373, 7.247, 10.486], [6.758, 7.245, 10.486], [6.753, 0.764, 10.644], [3.368, 0.765, 10.644], [3.373, 4.076, 10.915], [6.758, 4.072, 10.916], [1.682, 8.785, 11.047], [5.066, 8.785, 11.047], [1.681, 2.603, 11.047], [5.068, 2.603, 11.047], [5.064, 5.639, 11.146], [1.684, 5.639, 11.146], [1.68, 8.84, 13.159], [5.065, 8.84, 13.159], [5.064, 2.431, 13.182], [1.68, 2.431, 13.182], [3.376, 0.86, 13.085], [5.066, 5.715, 13.217], [1.682, 5.715, 13.218], [6.76, 0.859, 13.085], [6.761, 4.082, 13.173], [3.377, 4.082, 13.174], [6.761, 7.266, 13.171], [3.376, 7.266, 13.172], [5.07, 8.855, 15.45], [5.07, 5.663, 15.465], [5.07, 2.474, 15.434], [1.686, 8.855, 15.45], [1.686, 5.663, 15.465], [1.686, 2.474, 15.434], [6.759, 7.277, 15.495], [6.759, 4.057, 15.461], [6.759, 0.874, 15.466], [3.374, 7.277, 15.495], [3.375, 4.057, 15.461], [3.374, 0.874, 15.466], [3.376, 7.26, 17.734], [3.377, 4.07, 17.692], [3.377, 0.877, 17.714], [6.761, 7.26, 17.734], [6.762, 4.07, 17.692], [6.761, 0.877, 17.714], [5.065, 5.68, 17.687], [5.066, 2.461, 17.681], [5.065, 8.855, 17.702], [1.681, 5.68, 17.687], [1.682, 2.461, 17.681], [1.68, 8.854, 17.703]]}, "structure_relaxed_in_r2scan": {"lattice_angstrom": [[6.769, 0.0, 0.0], [0.0, 9.573, 0.0], [-1.694, -1.601, 33.102]], "species": ["N", "N", "N", "N", "N", "Hf", "Hf", "N", "Hf", "Hf", "Hf", "Hf", "N", "N", "N", "N", "N", "N", "Hf", "Hf", "Hf", "Hf", "Hf", "Hf", "B", "B", "B", "B", "As", "As", "As", "As", "As", "As", "B", "B", "As", "As", "B", "B", "B", "As", "B", "As", "B", "As", "B", "As", "B", "As", "B", "As", "B", "As", "B", "As", "B", "As", "B", "As", "B", "As", "B", "As", "B", "As", "B", "As", "B", "As", "B", "As", "B", "As", "B", "As", "B", "As", "B", "As", "B", "As", "B", "As", "B", "As", "B", "As", "B", "As", "B", "As", "B", "As", "B", "As", "B", "B", "As", "As", "B", "B", "As", "As", "As", "As", "As", "As", "B", "B", "B", "B", "Hf", "Hf", "Hf", "Hf", "Hf", "Hf", "N", "N", "N", "N", "N", "N", "Hf", "Hf", "Hf", "Hf", "N", "Hf", "Hf", "N", "N", "N", "N", "N", "N", "N", "N", "N", "N", "N", "Hf", "Hf", "Hf", "Hf", "Hf", "Hf", "N", "N", "N", "N", "N", "N", "Hf", "Hf", "Hf", "Hf", "Hf", "Hf"], "cartesian_positions_angstrom": [[6.769, 7.254, -13.184], [3.385, 7.254, -13.184], [6.769, 4.082, -13.18], [3.385, 4.082, -13.18], [3.385, 0.855, -13.062], [5.077, 5.696, -13.176], [1.693, 5.696, -13.176], [6.769, 0.855, -13.062], [5.078, 2.421, -13.167], [1.693, 2.421, -13.167], [1.692, 8.835, -13.119], [5.077, 8.835, -13.119], [5.076, 5.64, -11.132], [1.692, 5.64, -11.132], [5.077, 2.617, -11.054], [1.693, 2.617, -11.054], [5.076, 8.759, -11.028], [1.692, 8.758, -11.028], [3.386, 4.057, -10.866], [0.002, 4.057, -10.866], [6.769, 0.757, -10.65], [3.384, 0.757, -10.65], [6.769, 7.232, -10.439], [3.384, 7.232, -10.439], [3.384, 4.981, -8.595], [6.768, 4.981, -8.595], [6.768, 9.254, -8.458], [3.384, 9.254, -8.458], [5.076, 0.959, -8.438], [1.692, 0.959, -8.438], [1.692, 6.194, -8.351], [5.076, 6.194, -8.35], [3.384, 3.624, -6.931], [6.768, 3.624, -6.93], [1.691, 2.401, -6.886], [5.076, 2.401, -6.887], [6.768, 8.331, -6.658], [3.384, 8.332, -6.658], [1.692, 7.191, -6.608], [5.076, 7.19, -6.606], [-0.0, 0.05, -5.068], [5.076, 5.931, -5.034], [0.0, 4.742, -5.109], [5.077, 1.247, -5.104], [3.384, 0.05, -5.068], [1.692, 5.932, -5.035], [3.384, 4.742, -5.109], [1.692, 1.246, -5.104], [1.692, 2.393, -3.384], [0.0, 8.376, -3.384], [1.692, 7.18, -3.384], [0.0, 3.59, -3.384], [5.077, 2.393, -3.384], [3.384, 8.376, -3.384], [5.077, 7.18, -3.384], [3.384, 3.59, -3.384], [3.384, 4.786, -1.692], [1.692, 1.197, -1.692], [3.384, 0.0, -1.692], [1.692, 5.983, -1.692], [0.0, 4.786, -1.692], [5.077, 1.197, -1.692], [0.0, 0.0, -1.692], [5.077, 5.983, -1.692], [5.077, 7.18, 0.0], [3.384, 3.59, 0.0], [5.077, 2.393, 0.0], [3.384, 8.376, 0.0], [1.692, 7.18, 0.0], [0.0, 3.59, 0.0], [1.692, 2.393, 0.0], [0.0, 8.376, 0.0], [0.0, 0.0, 1.692], [5.077, 5.983, 1.692], [0.0, 4.786, 1.692], [5.077, 1.197, 1.692], [3.384, 0.0, 1.692], [1.692, 5.983, 1.692], [3.384, 4.786, 1.692], [1.692, 1.197, 1.692], [1.692, 2.393, 3.384], [0.0, 8.376, 3.384], [1.692, 7.18, 3.384], [0.0, 3.59, 3.384], [5.077, 2.393, 3.384], [3.384, 8.376, 3.384], [5.077, 7.18, 3.384], [3.384, 3.59, 3.384], [3.385, 4.742, 5.109], [1.692, 1.247, 5.104], [3.384, 0.05, 5.068], [1.692, 5.931, 5.034], [-0.0, 4.742, 5.108], [5.077, 1.246, 5.104], [0.0, 0.05, 5.068], [5.076, 5.932, 5.035], [5.077, 7.191, 6.607], [1.692, 7.19, 6.606], [6.769, 8.332, 6.658], [3.384, 8.332, 6.658], [1.692, 2.4, 6.888], [5.077, 2.4, 6.888], [3.384, 3.624, 6.93], [6.769, 3.625, 6.93], [5.077, 6.194, 8.35], [1.692, 6.194, 8.35], [5.077, 0.956, 8.439], [1.693, 0.956, 8.439], [6.769, 9.248, 8.462], [3.385, 9.248, 8.462], [3.384, 4.979, 8.594], [6.769, 4.979, 8.594], [3.384, 7.23, 10.431], [6.768, 7.23, 10.431], [6.768, 0.756, 10.65], [3.384, 0.756, 10.65], [3.381, 4.057, 10.865], [6.765, 4.057, 10.865], [1.692, 8.757, 11.04], [5.076, 8.757, 11.04], [1.689, 2.607, 11.055], [5.074, 2.607, 11.055], [5.076, 5.635, 11.129], [1.691, 5.635, 11.129], [1.69, 8.817, 13.13], [5.075, 8.817, 13.13], [5.075, 2.412, 13.158], [1.691, 2.413, 13.158], [3.382, 0.853, 13.077], [5.073, 5.71, 13.177], [1.689, 5.71, 13.177], [6.767, 0.853, 13.077], [6.767, 4.074, 13.176], [3.382, 4.074, 13.176], [6.767, 7.25, 13.198], [3.382, 7.25, 13.198], [5.075, 8.846, 15.386], [5.075, 5.653, 15.417], [5.075, 2.471, 15.386], [1.69, 8.846, 15.386], [1.691, 5.653, 15.417], [1.69, 2.471, 15.386], [6.766, 7.298, 15.499], [6.767, 4.025, 15.444], [6.768, 0.865, 15.483], [3.382, 7.298, 15.499], [3.382, 4.025, 15.444], [3.383, 0.865, 15.483], [3.383, 7.248, 17.729], [3.383, 4.063, 17.669], [3.383, 0.871, 17.717], [6.768, 7.248, 17.729], [6.768, 4.063, 17.669], [6.768, 0.871, 17.717], [5.075, 5.684, 17.636], [5.076, 2.459, 17.635], [5.076, 8.826, 17.645], [1.69, 5.684, 17.636], [1.691, 2.459, 17.635], [1.691, 8.826, 17.645]]}}], "notes_on_the_results": {"notes": ["at hole barriers under 0.23 eV the Fermi level is inside r²SCAN's own valence band, whose holes may hold the barrier up", "the search could add or remove atoms at the chemical potentials given, as if from a reservoir, and the interface energy includes what that gained; had the two crystals been their only source, with pure elements left over, the same cells would give 2.06 J/m², or less if those elements reacted in turn"]}, "run_times": ["structure search with the learned potential PET-MAD, 3 runs (81 to 160 atoms): 451 to 787 s each on 16 vCPUs (AMD EPYC).", "r²SCAN relaxation in our DFT code, 2 runs (81 to 160 atoms): 52 to 403 s each on 16 vCPUs (AMD EPYC).", "r²SCAN single point in our DFT code (81 atoms): 352 s on 16 vCPUs (AMD EPYC).", "r²SCAN single point in our DFT code (160 atoms): 477 s on 16 vCPUs (Intel Xeon)."]}